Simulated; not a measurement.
{"formula": "Pb4O(BO3)(PO4)", "space_group": "P2_1/c", "property": "point defect", "of": {"defect": "O vacancy", "site": ["O", "4e", 0.2098, 0.7202, 0.1639]}, "method": {"name": "r²SCAN supercell at one k-point, searched from several starting structures in PBEsol, corrected for its size, and set against HSE06's band edges", "program": "VASP 6.6.1, with our DFT code for the band edges and the permittivity, and pydefect 0.10.1 for the correction", "known_error": "Seven anion vacancies' levels were 0.6 eV from measured ones on average; formation energies were 0.5 eV off for Schottky and Frenkel pairs, nearly all in halides, and a like calculation of neutral oxygen vacancies was 0.8 eV off."}, "notes": ["Only the nearest neighbours are listed, so longer bonds may be left out. In such a compound of Pb, HSE06's gap may be too wide as well as too narrow, and the levels' depths err with it. The edges' error also passes into the formation energies of charged states, and of those with a shallow or localised carrier.", "The remaining notes are on the crystal's structure and ground state.", "The gap in r²SCAN is typically 20 to 30% too narrow, by our tests.", "With spin–orbit coupling a gap in r²SCAN is usually too narrow, so it needn't be nearer the real one than the gap without."], "caution": "Some of these results are doubtful; see the notes after them.", "structure": {"cell": {"a": 10.202, "b": 7.029, "c": 13.004, "beta": 112.93}, "sites": [["Pb", "4e", 0.0465, 0.1966, 0.4247], ["Pb", "4e", 0.2594, 0.0086, 0.7938], ["Pb", "4e", 0.2724, 0.5085, 0.7688], ["Pb", "4e", 0.3662, 0.7278, 0.0674], ["B", "4e", 0.0398, 0.7396, 0.3585], ["P", "4e", 0.3974, 0.2503, 0.1031], ["O", "4e", 0.0251, 0.126, 0.5983], ["O", "4e", 0.0347, 0.0973, 0.2123], ["O", "4e", 0.1851, 0.7484, 0.8859], ["O", "4e", 0.2098, 0.7202, 0.1639], ["O", "4e", 0.2941, 0.0821, 0.0917], ["O", "4e", 0.3242, 0.1093, 0.5055], ["O", "4e", 0.4323, 0.1417, 0.7141], ["O", "4e", 0.4627, 0.6767, 0.4022]], "relaxed_in": "r²SCAN", "starting_structure": "a measured one from the Crystallography Open Database"}, "values": {"host_band_gap_eV": 3.91, "stable_charges": [2, 0], "further_charges_may_be_stable": true, "transition_levels": [{"charges": "+2/0", "above_valence_band_eV": 2.23, "below_conduction_band_eV": 1.69}], "formation_energy_with_fermi_level_at_valence_band_top_eV": {"+2": -3.27, "+1": -0.97, "0": 1.18}, "formation_energy_with_fermi_level_in_mid_gap_eV": 0.64, "growth_for_these_energies": {"favours_the_defect": "most", "chemical_potentials_from_elements_at_0_K_eV": {"O": -2.56}, "in_equilibrium_with": ["elemental Pb", "solid Pb₂B₂O₅ from the Materials Project", "solid Pb₄O(PO₄)₂ from the Materials Project"]}, "opposite_growth": {"chemical_potentials_from_elements_at_0_K_eV": {"O": -1.1}, "in_equilibrium_with": ["O₂ gas at 1000 K and 1 bar"], "adds_to_formation_energy_eV": 1.46}, "capture_of_a_carrier": {"charge_before": 0, "captures": "hole", "zero_phonon_line_eV": 2.15, "relaxation_energy_eV": 0.67, "mean_phonon_energy_meV": 40, "huang_rhys_factor": null, "classical_barrier_to_nonradiative_capture_eV": 0.81, "emission_peak_if_radiative_eV": 1.48, "emission_width_at_300_K_eV": 0.48}}, "ground_state": {"method": "r²SCAN", "program": "our DFT code", "energy_above_hull_meV_per_atom": 0, "magnetic_order": "none"}, "notes_on_the_results": {"notes": ["Charges from +4 to −4 were calculated, in a supercell of 112 atoms whose images lie 12.4 Å apart. There, at one mean-value k-point, away from Γ, VASP relaxed 31 defect structures with PBEsol, and then, with r²SCAN, the best at each charge that the defect held. A relaxation stops, often at its first step in the second functional, once it is predicted to gain under 4 meV more in the first or 8 meV in the second, and that gain is counted. One that runs out of steps may have up to 50 meV left. The size correction (after Kumagai and Oba) uses a static permittivity of 20 to 33 by axis. Of three sites it is on the one that is lowest at a charge of +2, by 0.61 and 1.50 eV in PBEsol. Its other charges were started only there, and on another site its levels may differ. Of the eight sites that O has, only three were calculated.", "Aligned by the mean electrostatic potential, HSE06's valence-band top lies 0.50 eV below r²SCAN's, and its conduction-band bottom 0.17 eV above r²SCAN's, whose gap is 3.24 eV with the supercell's settings. These values leave out spin–orbit coupling, which narrows the ground state's gap by 0.23 eV. Unless it is said below, a deep level stays put while those edges move, so its depth changes by that edge's shift.", "The level (+2/0) takes more than one electron at once, but there the charge +1 lies 0.07 eV higher, so near that a negative U isn't shown.", "At a charge of +2, its 4 nearest Pb (at first 2.24 to 2.42 Å away) move by 0.1 to 0.4 Å outwards. At a charge of +4, one O atom nearby moves 1.3 Å, and then has 1 P at 1.60 Å, while 3 other O atoms move 0.7 to 1.3 Å. At a charge of 0, its 4 nearest Pb (at first 2.24 to 2.42 Å away) move by up to 0.1 Å outwards and 0.2 Å inwards. At a charge of −2, its 4 nearest Pb (at first 2.24 to 2.42 Å away) move by up to 0.1 Å outwards and 0.3 Å inwards. At a charge of −4, one O atom nearby moves 1.5 Å away from the site, and then has 1 B at 1.37 Å, while 2 other O atoms move 0.9 Å away from the site.", "At a charge of 0 the defect can capture a hole from the valence-band top, which frees 2.15 eV. The atoms then move, by 6.5 amu^½ Å in mass-weighted distance, and give 0.67 eV to phonons, so the emission peaks at 1.48 eV. Of that relaxation, 0.30 eV is the correction for the cell's size, mostly for the ions' polarisation beyond it. The motion and its forces are only those within the cell. By the forces that set off that motion, the phonons' mean energy is 40 meV, and so the Huang–Rhys factor is 17. That makes the band 0.39 eV wide at half its height in the cold, and 0.48 eV at 300 K. The two states' parabolas cross 0.81 eV up, which is the classical barrier to capture without light. Any error in HSE06's gap passes into these energies. This capture is at the level (+1/0), 2.15 eV above the valence-band top and 1.76 eV below the conduction-band bottom. That isn't among the levels above, since the state at a charge of +1 misses being stable by 0.07 eV where it comes nearest. In that state, with one unpaired electron and 38% of the atoms' spin on one Pb, its 4 nearest Pb (at first 2.24 to 2.42 Å away) move by up to 0.2 Å outwards and 0.2 Å inwards. Stiff modes rule the phonons' mean energy, and far softer ones the atoms' motion, so that Huang–Rhys factor can't be trusted. The hole is taken from its band's edge, though by this method it first traps itself in this crystal, by 0.51 eV, which would lower the zero-phonon line by as much. In our tests in GaN, this method's emission peaks were 0.15 to 0.9 eV too low.", "Not every starting structure settled in the search for a distortion that traps an electron at a charge of +4, so a lower state at a charge of +3 may have been missed.", "These further numbers aren't settled. At a charge of +3 the search for a trapped electron found one that is bound by 3.07 eV, but its level reached the gap's other edge, where this method can't follow it. With a calculated band mass of 0.83 free-electron masses, a hydrogen-like model would bind the electron at a charge of +3 by roughly 0.3 eV, though it doesn't hold for so tight an orbit.", "At a charge of +4, but for the move of the valence-band top to HSE06's, holes are bound hardly more deeply than in the perfect crystal, if at all, and may lie on the host. So that charge isn't counted. At a charge of −2, but for the move of the conduction-band bottom to HSE06's, electrons are bound hardly more deeply than in the perfect crystal, if at all, and may lie on the host. So that charge isn't counted. At a charge of −4, but for the move of the conduction-band bottom to HSE06's, electrons are bound hardly more deeply than in the perfect crystal, if at all, and may lie on the host. So that charge isn't counted. Whether a charge more positive than +2 is stable isn't known, since that turns on an energy that this method can't give. Whether a charge more negative than 0 is stable isn't known, since that turns on an energy that this method can't give.", "These numbers aren't settled, and are only for information. With the Fermi level at the valence-band top, the formation energy came out at −4.27 eV at a charge of +4, 4.66 eV at −1, 7.54 eV at −2, 10.81 eV at −3 and 14.04 eV at −4. Counted from the valence-band top, the runs put the level (+4/+2) at 0.50 eV, the level (0/−2) at 3.18 eV and the level (−2/−4) at 3.25 eV.", "O₂ is taken as no richer than at 1000 K and 1 bar, and all else is at 0 K. With the Fermi level less than 1.64 eV above the valence-band top its energy is below zero, so it would form until it had pushed the Fermi level back.", "The remaining notes are on the crystal's structure and ground state.", "The ground state's band edges weren't searched for again with spin–orbit coupling, so its gap with that may be too wide."]}, "run_times": {"this_property": ["Our DFT code, r²SCAN single point (56 atoms, 12 k-points): 13 s on 16 vCPUs (Intel Xeon).", "Our DFT code, HSE06 single point with band energies (56 atoms, 9 k-points, bands at 1 k-point): 5.0 min on 32 vCPUs (Intel Xeon).", "Our DFT code, r²SCAN single point with band energies (56 atoms, 24 k-points, bands at 4 k-points): 12 s on 16 vCPUs (AMD EPYC).", "Our DFT code, r²SCAN DFPT Γ-point phonons, permittivity and Born charges with their ground state (56 atoms, 12 k-points, further k-points of its own for the field's response): 3.5 min on 16 vCPUs (AMD EPYC).", "pydefect, finite-size charge corrections, 46 runs: 1 to 7 s each on 4 vCPUs, summing to 2.0 min.", "Its runs, timed or not, include those on the perfect crystal, and any on an element, but not those behind its hull of competing phases."]}}